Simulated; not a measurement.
{"formula": "BaSr2RhO6", "space_group": "P2_1/c", "property": "magnetic ordering temperature, exchange couplings and magnons", "method": {"name": "r²SCAN fit to collinear orders' energies, with a classical Monte Carlo", "program": "The DFT code and UppASD 6.0.2", "known_error": "On insulators in our tests, it came within a quarter of the measured ordering temperature for 8 of 17, and was mostly too high."}, "notes": ["The couplings are from the energies of collinear orders, with the relaxed crystal held. 17 runs were made, in cells of up to 40 atoms. The k-meshes have 32 to 60 points.", "The Curie–Weiss temperature is much rougher than an ordering temperature, and can have the wrong sign where couplings compete.", "A coupling's neighbours are the number of such pairs that an atom of its first site has, on average.", "With the same couplings, quantum spins S would have mean-field and Curie–Weiss temperatures (S + 1)/S times as large as these classical ones.", "The remaining notes are on the crystal's structure and ground state.", "r²SCAN can choose the wrong magnetic order, or give one to a crystal that really has none."], "caution": "Some of these results are doubtful; see the notes after them.", "values": {"neel_temperature_K": null, "mean_field_temperature_K": 26, "curie_weiss_temperature_K": -35, "model_keeps_the_order": true, "magnon_bandwidth_meV": 5.2, "fastest_magnon_speed_km_per_s": 4.1, "mean_spins_with_what_they_induce_μB": {"Rh": 3.0}, "chief_couplings": [{"pair": "Rh–Rh", "distance_Å": 5.81, "neighbours": 2, "spins": "opposed", "J_meV": -2.32}, {"pair": "Rh–Rh", "distance_Å": 6.0, "neighbours": 4, "spins": "parallel", "J_meV": -0.14}, {"pair": "Rh–Rh", "distance_Å": 6.05, "neighbours": 4, "spins": "opposed", "J_meV": -0.74}, {"pair": "Rh–Rh", "distance_Å": 6.31, "neighbours": 2, "spins": "parallel", "J_meV": -0.31}, {"pair": "Rh–Rh", "distance_Å": 8.46, "neighbours": 2, "spins": "opposed", "J_meV": 0.24}, {"pair": "Rh–Rh", "distance_Å": 8.58, "neighbours": 2, "spins": "opposed", "J_meV": -0.35}]}, "structure": {"cell": {"a": 5.813, "b": 6.309, "c": 10.204, "beta": 123.99}, "sites": [["Ba", "2a", 0, 0, 0], ["Sr", "4e", 0.2199, 0.0489, 0.7343], ["Rh", "2d", 0.5, 0, 0.5], ["O", "4e", 0.1902, 0.1603, 0.4662], ["O", "4e", 0.2598, 0.7493, 0.9113], ["O", "4e", 0.4069, 0.0808, 0.2926]], "relaxed_in": "r²SCAN", "starting_structure": "a calculated one from the Alexandria database"}, "ground_state": {"method": "r²SCAN", "program": "dft", "energy_above_hull_meV_per_atom": 92, "magnetic_order": "antiferromagnetic"}, "notes_on_the_results": {"notes": ["They are fitted to E = −Σ J e·e over pairs of unit vectors, so a positive J favours parallel spins. There are 6 couplings, out to 8.6 Å, which take in those of longer bonds. The fit has no separate term for one bond within that reach, at 8.58 Å, so its coupling is either missing or taken in by others. The fit misses the energies by 0.09 meV per spin, where those energies span 7.8 meV per spin. So large a misfit could hide weak couplings that matter, so the results are rough.", "All of one atom's couplings add up to: Rh +6.63 meV. In such a sum each counts as positive where it favours this order. In the model, parallel spins lie 7.8 meV per spin above this order, with the structure held.", "In the model this order is stable against every small turn, so no spiral, canting or other order lies lower.", "In a classical Monte Carlo (UppASD) it orders at 15 K, against 26 K in mean field. In one direction the order has next to no stiffness, so the Monte Carlo's figure depends much on the shape of the sample that was simulated, and isn't given as a value.", "The magnons are from linear spin-wave theory without anisotropy. The long waves' speed in the slowest direction couldn't be settled.", "The remaining notes are on the crystal's structure and ground state.", "Without a U, the gap in r²SCAN of a compound with moments on an open d shell can be several times too narrow.", "The ground state leaves out spin–orbit coupling, which is strong on Rh, and can change or remove the moments, and with them the order and any gap."]}, "run_times": {"this_property": ["r²SCAN single point, 17 runs (spin-polarised): from 10 s (20 atoms, 60 k-points) to 34 s (40 atoms, 36 k-points) on 16 vCPUs (AMD EPYC), summing to 6.2 min.", "UppASD, classical Heisenberg Monte Carlo temperature scan with the model's ground state and spin waves (4 spins and 32 couplings per cell, supercells of some thousands of spins): 31 s on 16 vCPUs (AMD EPYC).", "Together these used 1.8 vCPU-hours."]}}